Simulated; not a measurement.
{"formula": "Sr3Ca3Au4", "space_group": "Amm2", "property": "Bader charges", "method": {"name": "r²SCAN, with Bader's analysis of the density", "program": "our DFT code", "known_error": "In our tests on over 100 crystals, our DFT code's and VASP's mean charges of an element differed by 0.01 e in the median, and by about 0.3 e at most, in perchlorates, where our DFT code's match a calculation with all the electrons."}, "notes": ["Sites are numbered by element in the order of the structure's list, and are given only where an element's atoms differ by 0.05 e or more.", "A Bader charge is not an oxidation state: in a salt it's usually smaller, and in an alloy it also counts how the atoms share the space.", "Our own script averages the atoms' charges, and gives any maximum of the density on a bond between two like atoms of a non-metal or metalloid to those atoms.", "Electrons between the atoms, as in an electride, count as an atom's unless the density has a maximum there.", "The values leave out spin–orbit coupling."], "structure": {"cell": {"a": 4.45, "b": 11.527, "c": 11.587}, "sites": [["Sr", "2a", 0, 0, 0], ["Sr", "4d", 0, 0.1635, 0.3409], ["Ca", "2a", 0, 0, 0.6755], ["Ca", "4e", 0.5, 0.2467, 0.5915], ["Au", "2b", 0.5, 0, 0.2054], ["Au", "2b", 0.5, 0, 0.4827], ["Au", "4e", 0.5, 0.1292, 0.835]], "relaxed_in": "r²SCAN", "starting_structure": "a calculated one from the Alexandria database"}, "values": {"mean_charges_e": {"Sr": 1.29, "Ca": 1.02, "Au": -1.73}, "charges_of_unlike_sites_e": {"Ca1": 1.34, "Ca2": 0.86, "Au1": -1.71, "Au2": -1.77, "Au3": -1.73}, "mean_basin_volumes_Å3": {"Sr": 21.5, "Ca": 22.0, "Au": 41.7}}, "ground_state": {"method": "r²SCAN", "program": "our DFT code", "energy_above_hull_meV_per_atom": 23, "magnetic_order": "none"}, "run_times": {"this_property": ["Our DFT code, r²SCAN single point with Bader charges (10 atoms, 288 k-points): 39 s on 4 vCPUs (AMD EPYC)."]}}